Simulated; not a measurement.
{"formula": "Sc8MgC4", "space_group": "C2/m", "property": "electric field gradients and quadrupole couplings", "method": {"name": "r²SCAN", "program": "dft", "known_error": "In our tests on 74 crystals, none a known magnet or with a U, 83 quadrupole couplings lay typically 10% from the measured ones, but small ones can be far off, and in four salts with nearly degenerate d orbitals Fe's Mössbauer splittings were mostly 1.6 to 3 times too large."}, "notes": ["The gradients are for atoms at rest. Vzz is the tensor's principal value of largest size. A coupling is the size of eQVzz/h, for the isotope's tabulated quadrupole moment Q (Stone, IAEA, INDC(NDS)-0833, 2021). A site's number counts its element's sites in the structure's order.", "The gradients are those of the magnetic state, whose order, uneven filling of the orbitals or slight distortion can give a site a gradient or an asymmetry that the structure's symmetry forbids. Where it makes a site's atoms differ, the largest is given. An NQR line leaves out the hyperfine field of that order, which would split it."], "caution": "Some of these results are doubtful; see the notes after them.", "structure": {"cell": {"a": 16.43, "b": 3.357, "c": 11.294, "beta": 132.27}, "sites": [["Sc", "4i", 0.0417, 0, 0.7269], ["Sc", "4i", 0.2953, 0, 0.9369], ["Sc", "4i", 0.3368, 0, 0.6544], ["Sc", "4i", 0.3605, 0, 0.4026], ["Mg", "2a", 0, 0, 0], ["C", "4i", 0.1483, 0, 0.4667], ["C", "4i", 0.3341, 0, 0.1744]], "relaxed_in": "r²SCAN", "starting_structure": "a calculated one from the Alexandria database"}, "values": {"sites": {"Sc1": {"Vzz_1e21_V_per_m2": -6.66, "asymmetry": 0.84, "Vzz_axis": "towards a neighbouring C", "isotope": "45Sc", "quadrupole_coupling_size_MHz": 35.4, "highest_NQR_line_MHz": 7.03}, "Sc2": {"Vzz_1e21_V_per_m2": 0.71, "asymmetry": 0.27, "Vzz_axis": "at 46° to its shortest bond (to C)", "isotope": "45Sc", "quadrupole_coupling_size_MHz": 3.78, "highest_NQR_line_MHz": 0.804}, "Sc3": {"Vzz_1e21_V_per_m2": 0.96, "asymmetry": 0.51, "Vzz_axis": "at 68° to its shortest bond (to C)", "isotope": "45Sc", "quadrupole_coupling_size_MHz": 5.1, "highest_NQR_line_MHz": 1.06}, "Sc4": {"Vzz_1e21_V_per_m2": -6.79, "asymmetry": 0.98, "isotope": "45Sc", "quadrupole_coupling_size_MHz": 36.1, "highest_NQR_line_MHz": 6.94}, "Mg": {"Vzz_1e21_V_per_m2": 0.89, "asymmetry": 0.62, "isotope": "25Mg", "quadrupole_coupling_size_MHz": 4.29, "highest_NQR_line_MHz": 1.21}, "C1": {"Vzz_1e21_V_per_m2": 0.76, "asymmetry": 0.37}, "C2": {"Vzz_1e21_V_per_m2": -0.6, "asymmetry": 0.6}}}, "ground_state": {"method": "r²SCAN", "program": "dft", "energy_above_hull_meV_per_atom": 35, "magnetic_order": "ferromagnetic", "kind_of_order_is_decided_in_this_method": false}, "notes_on_the_results": {"notes": ["At Mg, C1 and C2, a coarser mesh of k-points may change the gradient by up to a quarter, or by 0.04 × 10²¹ V/m² where it is small.", "Where the asymmetry is near 1, Vzz's sign and axis say little.", "The remaining notes are on the crystal's structure and ground state.", "The magnetic order is undecided, since the lowest states are too close to rank with confidence. DFT often gives a metal weak moments that the real one lacks, so this one's may not be real."]}, "run_times": {"this_property": ["r²SCAN single point with electric field gradients, 2 runs (13 atoms, spin-polarised): 53 s (375 k-points) and 87 s (882 k-points) on 16 vCPUs (AMD EPYC)."]}}